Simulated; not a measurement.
{"formula": "CsTc(O2)2NCl", "space_group": "P2_12_12_1", "property": "electric field gradients and quadrupole couplings", "method": {"name": "r²SCAN", "program": "dft", "known_error": "In our tests on 74 crystals, 83 quadrupole couplings of various elements lay typically 10% from the measured ones, and within 25% four times in five, though small ones can be far off."}, "notes": ["The gradients are for atoms at rest. Vzz is the tensor's principal value of largest size. A coupling is the size of eQVzz/h, for the isotope's tabulated quadrupole moment Q (Stone, IAEA, INDC(NDS)-0833, 2021). A site's number counts its element's sites in the structure's order.", "The remaining notes are on the crystal's structure and ground state.", "The gap in r²SCAN is typically 20 to 30% too narrow, by our tests."], "caution": "Some of these results are doubtful; see the notes after them.", "values": {"sites": {"Cs": {"Vzz_1e21_V_per_m2": -3.37, "asymmetry": 0.98, "isotope": "133Cs", "quadrupole_coupling_size_MHz": 0.28, "highest_NQR_line_MHz": 0.054}, "Tc": {"Vzz_1e21_V_per_m2": 19.8, "asymmetry": 0.54, "isotope": "99Tc", "quadrupole_coupling_size_MHz": 61.8, "highest_NQR_line_MHz": 10.1}, "O1": {"Vzz_1e21_V_per_m2": -25.1, "asymmetry": 0.99, "isotope": "17O", "quadrupole_coupling_size_MHz": 15.5, "highest_NQR_line_MHz": 4.11}, "O2": {"Vzz_1e21_V_per_m2": -25.9, "asymmetry": 0.9, "isotope": "17O", "quadrupole_coupling_size_MHz": 16.0, "highest_NQR_line_MHz": 4.31}, "O3": {"Vzz_1e21_V_per_m2": 25.0, "asymmetry": 0.97, "isotope": "17O", "quadrupole_coupling_size_MHz": 15.5, "highest_NQR_line_MHz": 4.11}, "O4": {"Vzz_1e21_V_per_m2": -25.7, "asymmetry": 0.91, "isotope": "17O", "quadrupole_coupling_size_MHz": 15.9, "highest_NQR_line_MHz": 4.26}, "N": {"Vzz_1e21_V_per_m2": -4.38, "asymmetry": 0.15, "isotope": "14N", "quadrupole_coupling_size_MHz": 2.17, "highest_NQR_line_MHz": 1.71}, "Cl": {"Vzz_1e21_V_per_m2": 17.9, "asymmetry": 0.02, "Vzz_axis": "towards a neighbouring Tc", "isotope": "35Cl", "quadrupole_coupling_size_MHz": 35.3, "highest_NQR_line_MHz": 17.7}}}, "structure": {"cell": {"a": 6.402, "b": 8.626, "c": 11.426}, "sites": [["Cs", "4a", 0.218, 0.1196, 0.1734], ["Tc", "4a", 0.2081, 0.4225, 0.5565], ["O", "4a", 0.0665, 0.4584, 0.1271], ["O", "4a", 0.0872, 0.4247, 0.0058], ["O", "4a", 0.111, 0.2351, 0.4775], ["O", "4a", 0.1791, 0.3505, 0.3967], ["N", "4a", 0, 0.0232, 0.9198], ["Cl", "4a", 0.2136, 0.2756, 0.7309]], "relaxed_in": "r²SCAN", "starting_structure": "a measured one from the Crystallography Open Database"}, "ground_state": {"method": "r²SCAN", "program": "dft", "energy_above_hull_meV_per_atom": 592, "magnetic_order": "none"}, "notes_on_the_results": {"notes": ["Among the atoms of Cl, Vzz lies along 4 different directions.", "By Löwdin's projections, Cl's p orbital along the axis of Vzz holds 1.61 electrons, and the two across it 1.88 each on average. These counts move charge from anions to cations, so they compare only between sites with like neighbours, and to about 0.03 electron. In our tests such counts followed large changes of a gradient, but not always those of about 10%.", "Where the asymmetry is near 1, Vzz's sign and axis say little."]}, "run_times": {"this_property": ["r²SCAN single point with electric field gradients (32 atoms, 72 k-points): 38 s on 16 vCPUs (Intel Xeon).", "r²SCAN single point (32 atoms, 72 k-points): 1.8 min on 16 vCPUs (Intel Xeon).", "Together these used 38 vCPU-minutes."]}}